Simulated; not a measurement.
{"formula": "TlCuPaSe3", "space_group": "Cmcm", "property": "Bader charges", "method": {"name": "r²SCAN+rVV10, with Bader's analysis of the density", "program": "our DFT code", "known_error": "In our tests on over 100 crystals, our DFT code's and VASP's mean charges of an element differed by 0.01 e in the median, and by about 0.3 e at most, in perchlorates, where our DFT code's match a calculation with all the electrons."}, "notes": ["A Bader charge is not an oxidation state: in a salt it's usually smaller, and in an alloy it also counts how the atoms share the space.", "Our own script averages the atoms' charges, and gives any maximum of the density on a bond between two like atoms of a non-metal or metalloid to those atoms.", "The values leave out spin–orbit coupling.", "The remaining notes are on the crystal's structure and ground state.", "Few compounds of Pa have been made, so a missing competing phase is likelier than usual.", "A partly filled 5f shell has several states in r²SCAN, and a calculation can end in one that is up to 0.1 eV per atom above the lowest, with another gap and another ranking of the magnetic orders.", "r²SCAN puts the filled 5f levels of protactinium too high and the empty ones too low, so the real gap may be much wider than r²SCAN's.", "With spin–orbit coupling a gap in r²SCAN+rVV10 is usually too narrow, so it needn't be nearer the real one than the gap without.", "r²SCAN+rVV10 can choose the wrong magnetic order, or give one to a crystal that really has none."], "caution": "The crystal's structure or ground state is in some doubt; see the notes after the results.", "structure": {"cell": {"a": 4.121, "b": 14.244, "c": 10.742}, "sites": [["Tl", "4c", 0, 0.2518, 0.25], ["Cu", "4c", 0, 0.535, 0.25], ["Pa", "4a", 0, 0, 0], ["Se", "4c", 0, 0.9342, 0.25], ["Se", "8f", 0, 0.3682, 0.5629]], "relaxed_in": "r²SCAN+rVV10", "starting_structure": "a calculated one from the Open Quantum Materials Database"}, "values": {"mean_charges_e": {"Tl": 0.62, "Cu": 0.31, "Pa": 2.05, "Se": -0.99}, "mean_basin_volumes_Å3": {"Tl": 29.7, "Cu": 14.4, "Pa": 20.9, "Se": 30.9}}, "ground_state": {"method": "r²SCAN+rVV10", "program": "our DFT code", "energy_above_hull_meV_per_atom": 0, "magnetic_order": "antiferromagnetic"}, "notes_on_the_results": {"notes": ["The remaining notes are on the crystal's structure and ground state.", "The ground state's moments on protactinium are the spins alone, without the orbital moments that spin–orbit coupling brings. The real moments on protactinium, and their order, may be quite different, or they may vanish.", "Against the structure on which the magnetic orders were first compared, the lowest one's relaxation strains the crystal by up to 3.0%.", "The ground state's band edges weren't searched for again with spin–orbit coupling, so its gap with that may be too wide."]}, "run_times": {"this_property": ["Our DFT code, r²SCAN+rVV10 single point with Bader charges (24 atoms, 72 k-points, spin-polarised): 5.1 min on 16 vCPUs (Intel Xeon)."]}}